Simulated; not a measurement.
{"formula": "Ca3AsBr3", "space_group": "Pm-3m", "property": "refractive index and optical absorption", "method": {"name": "r²SCAN+rVV10 by independent particles, moved to HSE06's gap, without excitons, local fields, phonons or spin–orbit coupling", "program": "dft", "known_error": "In our tests on 54 crystals with direct gaps over 1.2 eV, it missed the refractive index measured below the gap by 3% on average, while Abbe numbers were about a quarter too high, and absorption near the edge was often only half the measured."}, "notes": ["The onsets share the error of HSE06's gap. In our tests on 150 semiconductors to which it gave 1 to 4 eV, HSE06 missed the measured gap by 0.3 eV on average, and was up to about 1 eV too narrow in ionic ones.", "The remaining notes are on the crystal's structure and ground state.", "The gap in r²SCAN+rVV10 is typically 20 to 30% too narrow, by our tests."], "caution": "Some of these results are doubtful; see the notes after them.", "structure": {"cell": {"a": 5.889}, "sites": [["Ca", "3c", 0, 0.5, 0.5], ["As", "1b", 0.5, 0.5, 0.5], ["Br", "3d", 0.5, 0, 0]], "relaxed_in": "r²SCAN+rVV10", "starting_structure": "a calculated one from the Materials Project"}, "values": {"refractive_index_at_long_wavelengths": 2.13, "electronic_permittivity": 4.55, "refractive_index_at_589_nm": 2.31, "abbe_number": null, "onset_of_direct_absorption_at_1_per_μm_eV": 2.5, "onset_above_band_gap_eV": 0.0, "onset_of_direct_absorption_at_10_per_μm_eV": 2.93, "direct_absorption_at_589_nm_per_μm": 0, "efficiency_of_an_ideal_solar_cell_0.5_μm_thick_by_direct_absorption_percent": 12.4}, "ground_state": {"method": "r²SCAN+rVV10", "program": "dft", "energy_above_hull_meV_per_atom": 0, "magnetic_order": "none"}, "notes_on_the_results": {"notes": ["Every transition is moved up by 0.54 eV, which makes the least direct gap 2.49 eV, as in HSE06. That is also its band gap.", "The transition across r²SCAN+rVV10's least direct gap, at Γ, is allowed: its Kane energy 2|p|²/m is 2.10 eV, as a mean over polarisations. Several states lie at each end, and the Kane energy is summed over those at one end.", "Up to 9 eV, the mean ε₂, smoothed, has peaks of 3.9 at 5.3 eV, 4.4 at 6.7 eV and 5.2 at 7.4 eV.", "The index rises by 0.3124 from 656 to 486 nm, for an Abbe number of 4.2, which doesn't count, since the crystal absorbs at or near those wavelengths.", "Sunlight (AM1.5G) offers 6.3 mA/cm² above the band gap of 2.49 eV, of which a film 500 nm thick on a mirror, with no reflection at its front, absorbs 6.1. With only the radiative loss of a perfect absorber with that gap, a film's efficiency would be 12.4%.", "Spin–orbit coupling, which is left out, narrows the band gap by 0.07 eV, and may move the onsets by as much."]}, "run_times": {"this_property": ["HSE06 single point with band energies (7 atoms, 54 k-points, bands at 1 k-point): 15 s on 16 vCPUs (AMD EPYC).", "r²SCAN+rVV10 single point with independent-particle optics, 2 runs (7 atoms, 5×5×5 k-mesh): 9 s (1 k-point for the optics, 29 empty bands) and 57 s (52 empty bands) on 4 vCPUs (AMD EPYC).", "Together these used 8.4 vCPU-minutes."]}}